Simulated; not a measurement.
{"formula": "Al2O3", "space_group": "Ia-3", "property": "orbital make-up of the electronic states", "method": {"name": "r²SCAN, with Löwdin's projections of the states", "program": "our DFT code", "known_error": "In our tests on 61 crystals, our DFT code and VASP agreed within 0.05 eV on a centre and 1 point on a share nine times in ten, but another choice of orbitals often changes a share by 10 to 60% of itself, and typically moves a centre by 0.1 eV, or by 0.3 for an early metal's d and 0.7 for a metal's p."}, "notes": ["Our DFT code projects the states on free atoms' orbitals, made orthogonal by Löwdin's method, and our own script averages over energy, so counts and shares are approximate.", "A shell's centre is the mean energy of the middle 80% of its filled states, over all its element's atoms, and its marks are the means around their 10% and 90% points. Its count includes its share of the bonds, so a formally empty shell has one too.", "What a shell has below the lowest energy that is counted, as in the 2s bands of N, O and F, is left out, so its count can be short.", "Energies are from the valence-band top, and states are counted down to −12 eV. A shell may have gaps between its marks, so its centre is a mean and needn't be a level. Weight in a distant band can pull a mark far out, and the centre too.", "The shares of the highest filled and the lowest empty state are means over any states that are degenerate with them. Those within 0.3 eV can differ, since a flatter band nearby can outweigh that state.", "The remaining notes are on the crystal's structure and ground state.", "The gap in r²SCAN is typically 20 to 30% too narrow, by our tests."], "caution": "Some of these results are doubtful; see the notes after them.", "structure": {"cell": {"a": 8.886}, "sites": [["Al", "8a", 0, 0, 0], ["Al", "24d", 0.2877, 0, 0.25], ["O", "48e", 0.0903, 0.1391, 0.6361]], "relaxed_in": "r²SCAN", "starting_structure": "a calculated one from the Alexandria database"}, "values": {"filled_shells": {"Al 3p": {"electrons_per_atom": 0.7, "centre_eV": -3.57, "lower_mark_eV": -5.5, "upper_mark_eV": -1.2}, "O 2p": {"electrons_per_atom": 5.2, "centre_eV": -2.48, "lower_mark_eV": -5.4, "upper_mark_eV": -0.3}}, "shares_within_0.3_eV_of_the_valence_band_top_percent": {"O 2p": 96, "Al 3p": 2, "the rest": 2}, "shares_within_0.3_eV_of_the_conduction_band_bottom_percent": {"Al 3p": 8, "O 2p": 2, "the rest": 90}, "shares_of_the_highest_filled_state_percent": {"O 2p": 97, "Al 3p": 2, "the rest": 1}, "shares_of_the_lowest_empty_state_percent": {"Al 3p": 3, "the rest": 97}}, "ground_state": {"method": "r²SCAN", "program": "our DFT code", "energy_above_hull_meV_per_atom": 40, "magnetic_order": "none"}, "notes_on_the_results": {"notes": ["The rest of the states lies in shells that aren't named, such as most elements' outer s, or in no orbital, as between the atoms. At the conduction-band bottom it is so large that the named shells are a poor description.", "The remaining notes are on the crystal's structure and ground state.", "The crystal lies 40 meV per atom above another structure of this formula, a measured one (COD 2300448) in space group R-3c."]}, "run_times": {"this_property": ["Our DFT code, r²SCAN single point with density of states (40 atoms, 4×4×4 k-mesh, 9×9×9 k-mesh for the density of states): 19 s on 16 vCPUs (AMD EPYC)."]}}